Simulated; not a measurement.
{"formula": "Gd2O3", "space_group": "P-3m1", "property": "electric field gradients and quadrupole couplings", "method": {"name": "r²SCAN", "program": "dft", "known_error": "In our tests on 74 crystals, none a known magnet or with a U, 83 quadrupole couplings lay typically 10% from the measured ones, but small ones can be far off, and in four salts with nearly degenerate d orbitals Fe's Mössbauer splittings were mostly 1.6 to 3 times too large."}, "notes": ["The gradients are for atoms at rest. Vzz is the tensor's principal value of largest size. A coupling is the size of eQVzz/h, for the isotope's tabulated quadrupole moment Q (Stone, IAEA, INDC(NDS)-0833, 2021). A site's number counts its element's sites in the structure's order.", "Spin–orbit coupling is left out, which can move the gradients at and beside Gd. In our tests it moved some heavy elements' by next to nothing, and Bi's in Bi₂Se₃ by over half.", "The gradient at Gd is less sure than the known error says: in our tests on three metals, Gd's was 0.4 to 1.6 times the measured one.", "The gradients are those of the magnetic state, whose order, uneven filling of the orbitals or slight distortion can give a site a gradient or an asymmetry that the structure's symmetry forbids. Where it makes a site's atoms differ, the largest is given. An NQR line leaves out the hyperfine field of that order, which would split it.", "The remaining notes are on the crystal's structure and ground state.", "A real form can lie above another if it is made at high pressure or temperature. DFT can also misrank two forms, as r²SCAN puts rutile above anatase, and hcp Co above bcc.", "The gap in r²SCAN is typically 20 to 30% too narrow, by our tests.", "r²SCAN can choose the wrong magnetic order, or give one to a crystal that really has none."], "caution": "The crystal's structure or ground state is in some doubt; see the notes after the results.", "values": {"sites": {"Gd": {"Vzz_1e21_V_per_m2": 14.9, "asymmetry": 0.0, "isotope": "155Gd", "quadrupole_coupling_size_MHz": 456, "highest_NQR_line_MHz": 228}, "O1": {"Vzz_1e21_V_per_m2": -1.6, "asymmetry": 0.02, "Vzz_axis": "along c", "isotope": "17O", "quadrupole_coupling_size_MHz": 0.989, "highest_NQR_line_MHz": 0.297}, "O2": {"Vzz_1e21_V_per_m2": 0.42, "asymmetry": 0.04, "Vzz_axis": "along c (towards a neighbouring Gd)", "isotope": "17O", "quadrupole_coupling_size_MHz": 0.26, "highest_NQR_line_MHz": 0.078}}}, "structure": {"cell": {"a": 3.726, "c": 5.903}, "sites": [["Gd", "2d", "1/3", "2/3", 0.2481], ["O", "1a", 0, 0, 0], ["O", "2d", "1/3", "2/3", 0.6458]], "relaxed_in": "r²SCAN", "starting_structure": "a calculated one from the Materials Project"}, "ground_state": {"method": "r²SCAN", "program": "dft", "energy_above_hull_meV_per_atom": 30, "magnetic_order": "antiferromagnetic"}, "notes_on_the_results": {"notes": ["By Löwdin's projections, O1's p orbital along the axis of Vzz holds 1.69 electrons, and the two across it 1.66 each on average; O2's p orbital along the axis of Vzz holds 1.65 electrons, and the two across it 1.65 each on average. These counts move charge from anions to cations, so they compare only between sites with like neighbours, and to about 0.03 electron. So small an imbalance says little about the gradient.", "The remaining notes are on the crystal's structure and ground state.", "The crystal lies 30 meV per atom above another structure of this formula, a measured one (COD 4004084) in space group Ia-3."]}, "run_times": {"this_property": ["r²SCAN single point with electric field gradients (10 atoms, 400 k-points, spin-polarised): 11 s on 16 vCPUs (AMD EPYC).", "r²SCAN single point (10 atoms, 400 k-points, spin-polarised): 12 s on 16 vCPUs (AMD EPYC).", "Together these used 6.1 vCPU-minutes."]}}